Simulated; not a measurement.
{"formula": "Bi2Ti4O11", "space_group": "C2/m", "property": "effective masses", "method": {"name": "r²SCAN without spin–orbit coupling or phonons, as the bare bands' conductivity masses, averaged over each edge's carriers at 300 K", "program": "The DFT code and BoltzTraP2 26.3.1", "known_error": "Without spin–orbit coupling, masses in compounds of Tl, Pb, Bi, Po or At can be far off, and in our tests on two lead chalcogenides were about four times the measured ones or more."}, "notes": ["A carrier's mass is the harmonic mean over directions.", "The distance to the next band is the least at one k-point, among the states within 0.1 eV of the edge.", "Spin–orbit coupling on its heavy atoms can change the masses markedly.", "Values are capped at 50 mₑ. A heavier mass is only rough, and the interpolation's noise can make it far too light.", "Coordinates of k are in the reciprocal axes of the conventional cell."], "structure": {"cell": {"a": 14.723, "b": 3.777, "c": 10.164, "beta": 132.79}, "sites": [["Bi", "4i", 0.3898, 0, 0.1404], ["Ti", "4i", 0.1191, 0, 0.5331], ["Ti", "4i", 0.1618, 0, 0.2183], ["O", "2a", 0, 0, 0], ["O", "4i", 0.0633, 0, 0.6683], ["O", "4i", 0.1255, 0, 0.3551], ["O", "4i", 0.2094, 0, 0.0501], ["O", "4i", 0.2994, 0, 0.7601], ["O", "4i", 0.3547, 0, 0.4291]], "relaxed_in": "r²SCAN", "starting_structure": "a calculated one from the Materials Project"}, "values": {"electron_mass_mₑ": 1.5, "electron_masses_by_direction_mₑ": {"along b": 0.73, "at 10° from c": 2.2, "at 10° from the normal to the bc plane": 7.8}, "electron_density_of_states_mass_mₑ": 2.1, "effective_density_of_conduction_states_at_300_K_per_cm3": 7.9e+19, "conduction_bottom_at": "zone-boundary point k = (0, 0, 0.5)", "distance_to_the_next_conduction_band_eV": 0.33, "hole_mass_mₑ": 1.9, "hole_masses_by_direction_mₑ": {"along b": 0.92, "along c": 2.0, "normal to the bc plane": "over 50"}, "hole_density_of_states_mass_mₑ": 4.6, "effective_density_of_valence_states_at_300_K_per_cm3": 2.5e+20, "valence_top_at": "zone-boundary point k = (0.5, 0.5, 0)", "distance_to_the_next_valence_band_eV": 0.13}, "ground_state": {"method": "r²SCAN", "program": "dft", "energy_above_hull_meV_per_atom": 0, "magnetic_order": "none"}, "notes_on_the_results": {"notes": ["Holes, whose edge lies at the zone-boundary point k = (0.5, 0.5, 0): 0.92 mₑ along b, 1.96 along c and 100 normal to the bc plane, with a harmonic mean of 1.87. Their density-of-states mass, with all bands and valleys, is 4.62 mₑ. At the edge's own wavevector, the next band lies 0.19 eV lower. Among the states within 0.1 eV of the edge, that vertical distance falls to about 0.13 eV.", "The remaining notes are on the crystal's structure and ground state.", "Without spin–orbit coupling, a wide gap in r²SCAN of an oxide of Bi is typically within about 10% of the measured edge of absorption."]}, "run_times": {"this_property": ["r²SCAN single point with band energies, 5 runs (17 atoms, 48 k-points): from 8 s (bands at 88 k-points) to 34 s (bands at 295 k-points) on 16 vCPUs (AMD EPYC), summing to 1.9 min.", "BoltzTraP2, band interpolation and Boltzmann transport (17 atoms, 6 bands, 610 irreducible k-points): 8 s on 4 vCPUs (AMD EPYC).", "Together these used 30 vCPU-minutes."]}}